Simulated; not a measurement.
{"formula": "K3NaSn3Se8", "space_group": "P4/nbm", "property": "relaxed structure and ground state", "method": {"name": "AM05", "program": "VASP 6.6.1", "in_general": "The crystal is relaxed with density functional theory in VASP, a plane-wave PAW code, using AM05, a GGA functional, with spin. DFT starts from a learned potential's guess (PET-MAD or PET-OMat) where that lies near the starting structure, and from the starting structure too where the guess goes far. A few collinear magnetic orders are tried wherever a moment survives, and the relaxation keeps the starting symmetry unless such an order lowers it. All this is at 0 K, for perfectly ordered crystals, without zero-point energy, spin–orbit coupling, a Hubbard U or long-range dispersion forces. VASP gives the energies, forces and stresses, and our own optimiser moves the atoms and the cell, with the stress corrected for the finite cutoff."}, "values": {"volume_Å3_per_atom": 31.43, "density_g_per_cm3": 3.97, "formation_energy_eV_per_atom": -0.763, "band_gap_eV": 1.55, "least_direct_gap_eV": 1.55, "magnetic_order": "none"}, "structure": {"origin_choice": 2, "cell": {"a": 8.273, "c": 13.777}, "sites": [["K", "2a", 0.25, 0.25, 0], ["K", "4g", 0.25, 0.25, 0.2789], ["Na", "2c", 0.75, 0.25, 0], ["Sn", "2d", 0.75, 0.25, 0.5], ["Sn", "4h", 0.75, 0.25, 0.2459], ["Se", "8m", 0.0698, 0.9302, 0.1482], ["Se", "8m", 0.0868, 0.9132, 0.6234]], "relaxed_in": "AM05", "starting_structure": "a measured one from the Crystallography Open Database", "before_relaxation": {"space_group": "P4/nbm", "origin_choice": 2, "cell": {"a": 8.121, "c": 13.672}, "sites": [["K", "2a", 0.25, 0.25, 0], ["K", "4g", 0.25, 0.25, 0.2773], ["Na", "2c", 0.75, 0.25, 0], ["Sn", "2d", 0.75, 0.25, 0.5], ["Sn", "4h", 0.75, 0.25, 0.2458], ["Se", "8m", 0.0689, 0.9311, 0.1473], ["Se", "8m", 0.0858, 0.9142, 0.622]]}}, "measured": ["Measured at an unlisted temperature: a = 8.121 Å and c = 13.672 Å (Chen et al., Acta Crystallographica C, 2000; COD 2011406). The relaxed volume is 4.6% larger. In the measured cell, the relaxed fractional coordinates put every atom within 0.03 Å of its measured place."], "notes_on_the_results": {"notes": ["Relaxed K₃NaSn₃Se₈: space group P4/nbm, 30 atoms in the primitive cell, 31.43 Å³ per atom, 3.97 g/cm³", "Neighbours: K1 has 8 Se at 3.66 Å. K2 has 8 Se (4 at 3.38 and 4 at 3.53 Å). Na has 4 Se at 2.94 Å [NaSe₄ tetrahedron, angles 92 to 119°]. Sn1 and Sn2 have 4 Se at 2.50 to 2.62 Å [SnSe₄ tetrahedron, angles 93 to 116°]. Se1 has 1 Sn at 2.50 Å, 1 Na at 2.94 Å and 4 K (2 at 3.53 and 2 at 3.66 Å). Se2 has 2 Sn at 2.56 and 2.62 Å (85° apart) and 2 K at 3.38 Å. The shortest Na–Sn distance is 3.39 Å, Sn–Sn 3.50 Å and K–K 3.84 Å.", "Formation energy: −0.763 eV per atom, from bcc K (space group Im-3m), bcc Na (space group Im-3m), grey Sn (space group Fd-3m) and trigonal Se (space group P3_121).", "Magnetism: no moments survive from a start with parallel spins.", "Band gap (AM05): 1.55 eV, direct, at Γ."]}, "run_times": {"this_calculation": ["The learned potential PET-MAD, first guess at the structure, which DFT may not use (30 atoms): 18 s on 4 vCPUs (AMD EPYC).", "VASP, AM05 single point, 2 runs (30 atoms): 2.0 min (8 k-points, spin-polarised, light settings) and 6.5 min (36 k-points) on 32 vCPUs.", "The learned potential PET-OMat, finite-difference Hessian to precondition DFT's relaxation (30 atoms): 10 s on 4 vCPUs (AMD EPYC).", "VASP, AM05 relaxation (30 atoms, 8 k-points, 3 steps): 9.9 min on 32 vCPUs (Intel Xeon).", "VASP, AM05 single point with band energies (30 atoms, 18 k-points, bands at 69 k-points): 22 min on 32 vCPUs (AMD EPYC).", "Together these used 21 vCPU-hours."]}}